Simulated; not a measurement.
{"formula": "BiSF", "space_group": "P6_3mc", "property": "spin–orbit splittings at the band edges", "method": {"name": "r²SCAN with spin–orbit coupling", "program": "dft", "known_error": "In our tests on 11 semiconductors with no atom heavier than tellurium, r²SCAN's split-off energies were typically 5% under the measured ones (in Carrier and Wei, arXiv:cond-mat/0403409), while its gaps are usually too narrow, and its spin splittings have had only one test against measurement (Sakano et al., arXiv:1205.3005)."}, "notes": ["The bands, and so the gap, were made self-consistent with spin–orbit coupling, with no atom moved.", "Coordinates of k are in the reciprocal axes of the conventional cell.", "The remaining notes are on the crystal's structure and ground state.", "Without spin–orbit coupling, the gap in r²SCAN of a compound of Pb, Bi or Po can be far wider than the real one, as it is in PbTe and Bi₂Te₃.", "With spin–orbit coupling a gap in r²SCAN is usually too narrow, so it needn't be nearer the real one than the gap without."], "values": {"r²SCAN_gap_without_the_coupling_eV": 1.96, "r²SCAN_gap_with_the_coupling_eV": 1.39, "valence_top_at": "near k = (0.1, 0.1, 0)", "conduction_bottom_at": "near k = (0.31, 0, 0)", "valence_spin_splitting_meV": 37, "conduction_spin_splitting_meV": 680}, "structure": {"cell": {"a": 4.043, "c": 9.226}, "sites": [["Bi", "2b", "1/3", "2/3", 0], ["S", "2b", "1/3", "2/3", 0.3425], ["F", "2a", 0, 0, 0.0847]], "relaxed_in": "r²SCAN", "starting_structure": "a calculated one from the Open Quantum Materials Database"}, "ground_state": {"method": "r²SCAN", "program": "dft", "energy_above_hull_meV_per_atom": 61, "magnetic_order": "none"}, "notes_on_the_results": {"notes": ["Without the coupling, neither edge is a threefold level that lies clear of the other bands, so no split-off energy is given.", "Spins at the valence edge: the band's two branches lie 37 meV apart. The edge is a valley away from the k-points at which time reversal makes them meet, so it has no linear coefficient.", "Spins at the conduction edge: the band's two branches lie 679 meV apart. The edge is a valley away from the k-points at which time reversal makes them meet, so it has no linear coefficient. Of such points the band comes nearest to the edge at Γ, 27 meV higher, near which its branches part by 2αk, with α of 0.31 eV Å across [0 0 1] and next to nothing along it."]}, "run_times": {"this_property": ["r²SCAN+SOC single point with band energies (6 atoms, 108 k-points, with a search for the band edges over many further k-points): 10 s on 16 vCPUs (AMD EPYC)."]}}